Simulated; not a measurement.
{"formula": "Li3MnO4", "space_group": "Pmn2_1", "property": "effective masses", "method": {"name": "r²SCAN+U without spin–orbit coupling or phonons, as the bare bands' conductivity masses, averaged over each edge's carriers at 300 K", "program": "The DFT code and BoltzTraP2 26.3.1"}, "notes": ["A carrier's mass is the harmonic mean over directions.", "The distance to the next band is the least at one k-point, among the states within 0.1 eV of the edge.", "A density-of-states mass is that of one band with both spins which would hold as many carriers.", "The moments are held in their order, which a real crystal may have lost at 300 K. Another order, even of nearly the same energy, can halve or double a heavy mass.", "These masses can depend strongly on the U, and with the same U two codes differed by a quarter in one of our tests. Real carriers in such a crystal may hop as small polarons, which are left out.", "Coordinates of k are in the reciprocal axes of the conventional cell.", "The remaining notes are on the crystal's structure and ground state.", "In our tests on oxides, the gap in r²SCAN with a U missed measured ones by 0.5 eV on average, and was about as often too wide as too narrow.", "r²SCAN+U can choose the wrong magnetic order, or give one to a crystal that really has none."], "caution": "Some of these results are doubtful; see the notes after them.", "values": {"electron_mass_mₑ": 3.4, "electron_masses_by_direction_mₑ": {"along c": 1.8, "along a": 4.0, "along b": 18}, "electron_density_of_states_mass_mₑ": 3.0, "effective_density_of_conduction_states_at_300_K_per_cm3": 1.3e+20, "conduction_bottom_at": "Γ", "distance_to_the_next_conduction_band_of_its_spin_eV": 0.05, "distance_to_the_conduction_bottom_of_the_other_spin_eV": 0.9, "hole_mass_mₑ": 6.2, "hole_masses_by_direction_mₑ": {"along c": 3.7, "along a": 7.9, "along b": 12}, "hole_density_of_states_mass_mₑ": 6.3, "effective_density_of_valence_states_at_300_K_per_cm3": 4e+20, "valence_top_at": "near k = (0.34, 0.5, 0)", "distance_to_the_next_valence_band_of_its_spin_eV": 0.0, "distance_to_the_valence_top_of_the_other_spin_eV": 1.24}, "structure": {"cell": {"a": 6.254, "b": 5.373, "c": 4.915}, "sites": [["Li", "2a", 0, 0.162, 0], ["Li", "4b", 0.2476, 0.3296, 0.4992], ["Mn", "2a", 0, 0.8282, 0.4915], ["O", "2a", 0, 0.1277, 0.5982], ["O", "2a", 0, 0.8239, 0.1471], ["O", "4b", 0.223, 0.6795, 0.6006]], "relaxed_in": "r²SCAN+U (U = 1.7 eV on Mn)", "starting_structure": "a calculated one from the Materials Cloud three-dimensional crystals database, as copied in the data set Massive Atomic Diversity"}, "ground_state": {"method": "r²SCAN+U", "program": "dft", "energy_above_hull_meV_per_atom": 60, "magnetic_order": "ferromagnetic", "kind_of_order_is_decided_in_this_method": false}, "notes_on_the_results": {"notes": ["The valence band comes within 0.02 eV of its top at Γ too.", "The remaining notes are on the crystal's structure and ground state.", "The magnetic order is undecided, since the lowest states are too close to rank with confidence.", "The gap depends on the order: in r²SCAN+U and on the same k-points, another state, with opposed spins and no net moment, has a gap that is 0.32 eV wider."], "on_the_method": {"known_error": "We have no test on magnets or on bands as narrow as its electrons' and holes', whose masses depend strongly on the functional and the U, and whose real carriers often hop as small polarons."}}, "run_times": {"this_property": ["r²SCAN+U single point with band energies, 6 runs (16 atoms, 240 k-points, spin-polarised): from 18 s (bands at 72 k-points) to 43 s (bands at 320 k-points) on 16 vCPUs (AMD EPYC), summing to 2.9 min.", "BoltzTraP2, band interpolation and Boltzmann transport (16 atoms, 10 bands, 569 irreducible k-points): 12 s on 4 vCPUs (AMD EPYC).", "Together these used 47 vCPU-minutes."]}}